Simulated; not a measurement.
{"formula": "Li3Ag2NpS6", "space_group": "C2/m", "property": "electric field gradients and quadrupole couplings", "method": {"name": "r²SCAN", "program": "dft", "known_error": "In our tests on 74 crystals, none a known magnet or with a U, 83 quadrupole couplings lay typically 10% from the measured ones, but small ones can be far off, and in four salts with nearly degenerate d orbitals Fe's Mössbauer splittings were mostly 1.6 to 3 times too large."}, "notes": ["The gradients are for atoms at rest. Vzz is the tensor's principal value of largest size. A coupling is the size of eQVzz/h, for the isotope's tabulated quadrupole moment Q (Stone, IAEA, INDC(NDS)-0833, 2021). A site's number counts its element's sites in the structure's order.", "Spin–orbit coupling is left out, which can move the gradients at and beside Np. In our tests it moved some heavy elements' by next to nothing, and Bi's in Bi₂Se₃ by over half.", "The gradients are those of the magnetic state, whose order, uneven filling of the orbitals or slight distortion can give a site a gradient or an asymmetry that the structure's symmetry forbids. Where it makes a site's atoms differ, the largest is given. An NQR line leaves out the hyperfine field of that order, which would split it.", "The remaining notes are on the crystal's structure and ground state.", "A partly filled 5f shell has several states in r²SCAN, and a calculation can end in one that is up to 0.1 eV per atom above the lowest, with another gap and another ranking of the magnetic orders.", "The ground state's moments on neptunium are the spins alone, without the orbital moments that spin–orbit coupling brings. The real moments on neptunium, and their order, may be quite different, or they may vanish.", "r²SCAN puts the filled 5f levels of neptunium too high and the empty ones too low, which can close a gap.", "r²SCAN can give a metal moments that are too large, or that the real one lacks, and can choose the wrong order."], "caution": "Some of these results are doubtful; see the notes after them.", "structure": {"cell": {"a": 6.674, "b": 10.83, "c": 6.676, "beta": 112.57}, "sites": [["Li", "2a", 0, 0, 0], ["Li", "4g", 0, 0.3398, 0], ["Ag", "4h", 0, 0.177, 0.5], ["Np", "2d", 0, 0.5, 0.5], ["S", "4i", 0.2509, 0, 0.722], ["S", "8j", 0.2311, 0.3386, 0.767]], "relaxed_in": "r²SCAN", "starting_structure": "a calculated one from the Alexandria database"}, "values": {"sites": {"Li1": {"Vzz_1e21_V_per_m2": 0.1, "asymmetry": 0.33, "Vzz_axis": "at 90° to its shortest bond (to S)", "isotope": "7Li", "quadrupole_coupling_size_MHz": 0.094, "highest_NQR_line_MHz": 0.048}, "Li2": {"Vzz_1e21_V_per_m2": -0.06, "asymmetry": 0.07, "Vzz_axis": "towards a neighbouring S", "isotope": "7Li", "quadrupole_coupling_size_MHz": 0.056, "highest_NQR_line_MHz": 0.028}, "Ag": {"Vzz_1e21_V_per_m2": 1.81, "asymmetry": 0.72}, "Np": {"Vzz_1e21_V_per_m2": null}, "S1": {"Vzz_1e21_V_per_m2": 3.37, "asymmetry": 0.75, "isotope": "33S", "quadrupole_coupling_size_MHz": 5.66, "highest_NQR_line_MHz": 3.09}, "S2": {"Vzz_1e21_V_per_m2": 5.83, "asymmetry": 0.17, "isotope": "33S", "quadrupole_coupling_size_MHz": 9.78, "highest_NQR_line_MHz": 4.91}}}, "ground_state": {"method": "r²SCAN", "program": "dft", "energy_above_hull_meV_per_atom": 84, "magnetic_order": "antiferromagnetic"}, "notes_on_the_results": {"notes": ["In 10²¹ V/m², Vzz comes out as −22.8 (asymmetry 0.14) at Np. That isn't given as a value, since the f shell may be partly filled, and this calculation can't be relied on for which of its orbitals are filled.", "At Ag, S1 and S2, a coarser mesh of k-points may change the gradient by up to a quarter, or by 0.04 × 10²¹ V/m² where it is small."]}, "run_times": {"this_property": ["r²SCAN single point with electric field gradients, 2 runs (24 atoms, spin-polarised): 2.6 min (216 k-points) and 4.7 min (500 k-points) on 16 vCPUs (Intel Xeon)."]}}